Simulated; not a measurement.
{"formula": "Pd5HgP", "space_group": "P4/mmm", "property": "orbital make-up of the electronic states", "method": {"name": "r²SCAN, with Löwdin's projections of the states", "program": "our DFT code", "known_error": "In our tests on 61 crystals, our DFT code and VASP agreed within 0.05 eV on a centre and 1 point on a share nine times in ten, but another choice of orbitals often changes a share by 10 to 60% of itself, and typically moves a centre by 0.1 eV, or by 0.3 for an early metal's d and 0.7 for a metal's p."}, "notes": ["Our DFT code projects the states on free atoms' orbitals, made orthogonal by Löwdin's method, and our own script averages over energy, so counts and shares are approximate.", "A shell's centre is the mean energy of the middle 80% of its filled states, over all its element's atoms, and its marks are the means around their 10% and 90% points. Its count includes its share of the bonds, so a formally empty shell has one too.", "Energies are from the Fermi level, and states are counted down to −12 eV, or −17 for Hg 5d and P 3p. A shell may have gaps between its marks, so its centre is a mean and needn't be a level. Weight in a distant band can pull a mark far out, and the centre too.", "Densities of states are of both spins, and are converged to about 5%, except beside narrow peaks and in dips. Those at the Fermi level are averaged over about 0.1 eV, so beside a steep edge they take in its tail.", "The rest of the states lies in shells that aren't named, such as most elements' outer s, or in no orbital, as between the atoms. Most metals' empty p shells aren't projected on, so their neighbours' counts and shares take in part of that weight.", "These states are calculated without spin–orbit coupling, which would split Hg 5d."], "structure": {"cell": {"a": 3.947, "c": 7.037}, "sites": [["Pd", "1a", 0, 0, 0], ["Pd", "4i", 0, 0.5, 0.3028], ["Hg", "1c", 0.5, 0.5, 0], ["P", "1b", 0, 0, 0.5]], "relaxed_in": "r²SCAN", "starting_structure": "a calculated one from the Materials Project"}, "values": {"filled_shells": {"Pd 4d": {"electrons_per_atom": 9.3, "centre_eV": -2.71, "lower_mark_eV": -5.0, "upper_mark_eV": -1.0}, "Hg 5d": {"electrons_per_atom": 9.9, "centre_eV": -7.25, "lower_mark_eV": -7.5, "upper_mark_eV": -5.4}, "P 3p": {"electrons_per_atom": 3.4, "centre_eV": -5.26, "lower_mark_eV": -6.7, "upper_mark_eV": -1.0}}, "states_at_the_fermi_level_per_eV_per_atom": 0.35, "mean_states_per_eV_per_atom_in_ranges_from_the_fermi_level": {"−1.5 to 0 eV": 1.03, "−0.3 to 0 eV": 0.42, "0 to 0.3 eV": 0.29, "0 to 1.5 eV": 0.27}, "shares_at_the_fermi_level_percent": {"Pd 4d": 51, "P 3p": 18, "Hg 5d": 2, "the rest": 29}, "states_at_the_fermi_level_per_eV_per_atom_of_its_element": {"Pd 4d": 0.25, "Hg 5d": 0.049, "P 3p": 0.45}}, "ground_state": {"method": "r²SCAN", "program": "our DFT code", "energy_above_hull_meV_per_atom": 0, "magnetic_order": "none"}, "notes_on_the_results": {"notes": ["Within 1.5 eV of the Fermi level the density of states, per eV and atom and averaged over about 0.1 eV, is highest (2.30) at the lower end of that range. Within 1.5 eV of the Fermi level it is lowest (0.19) at +0.45 eV."]}, "run_times": {"this_property": ["Our DFT code, r²SCAN single point with density of states (7 atoms, 405 k-points, 2,890-point k-mesh for the density of states): 24 s on 4 vCPUs (AMD EPYC)."]}}